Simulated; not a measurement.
{"formula": "Y2ZnSi", "space_group": "P2_1/m", "property": "Bader charges", "method": {"name": "r²SCAN, with Bader's analysis of the density", "program": "our DFT code", "known_error": "In our tests on over 100 crystals, our DFT code's and VASP's mean charges of an element differed by 0.01 e in the median, and by about 0.3 e at most, in perchlorates, where our DFT code's match a calculation with all the electrons."}, "notes": ["A Bader charge is not an oxidation state: in a salt it's usually smaller, and in an alloy it also counts how the atoms share the space.", "Our own script averages the atoms' charges, and gives any maximum of the density on a bond between two like atoms of a non-metal or metalloid to those atoms.", "Electrons between the atoms, as in an electride, count as an atom's unless the density has a maximum there."], "caution": "The crystal's structure or ground state is in some doubt; see the notes after the results.", "values": {"mean_charges_e": {"Y": 1.57, "Zn": -1.31, "Si": -1.82}, "mean_basin_volumes_Å3": {"Y": 17.6, "Zn": 26.2, "Si": 30.1}}, "structure": {"cell": {"a": 5.78, "b": 4.033, "c": 8.311, "beta": 108.92}, "sites": [["Y", "2e", 0.2098, 0.25, 0.4288], ["Y", "2e", 0.7139, 0.25, 0.9296], ["Zn", "2e", 0.645, 0.25, 0.284], ["Si", "2e", 0.1441, 0.25, 0.7868]], "relaxed_in": "r²SCAN", "starting_structure": "a calculated one from the Alexandria database"}, "ground_state": {"method": "r²SCAN", "program": "our DFT code", "energy_above_hull_meV_per_atom": 16, "magnetic_order": "ferromagnetic"}, "notes_on_the_results": {"notes": ["The remaining notes are on the crystal's structure and ground state.", "DFT often gives a metal weak moments that the real one lacks, so this one's may not be real."]}, "run_times": {"this_property": ["Our DFT code, r²SCAN single point with Bader charges (8 atoms, 480 k-points, spin-polarised): 34 s on 16 vCPUs (AMD EPYC)."]}}